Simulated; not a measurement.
{"formula": "Ni2Ti3V(PO4)6", "space_group": "P1", "property": "Bader charges", "method": {"name": "r²SCAN+U (U = 2.4 eV on Ni, 1.4 eV on Ti and 1 eV on V), with Bader's analysis of the density", "program": "our DFT code", "known_error": "In our tests on over 100 crystals, our DFT code's and VASP's mean charges of an element differed by 0.01 e in the median, and by about 0.3 e at most, in perchlorates, where our DFT code's match a calculation with all the electrons."}, "notes": ["Sites are numbered by element in the order of the structure's list, and are given only where an element's atoms differ by 0.05 e or more.", "A Bader charge is not an oxidation state: in a salt it's usually smaller, and in an alloy it also counts how the atoms share the space.", "Our own script averages the atoms' charges, and gives any maximum of the density on a bond between two like atoms of a non-metal or metalloid to those atoms.", "The remaining notes are on the crystal's structure and ground state.", "In our tests on oxides, the gap in r²SCAN with a U missed measured ones by 0.5 eV on average, and was about as often too wide as too narrow.", "r²SCAN+U can choose the wrong magnetic order, or give one to a crystal that really has none.", "With a U, an order of the d orbitals can distort a crystal far more than it really does."], "caution": "The crystal's structure or ground state is in some doubt; see the notes after the results.", "values": {"mean_charges_e": {"Ni": 1.46, "Ti": 2.38, "V": 2.08, "P": 3.91, "O": -1.48}, "charges_of_unlike_sites_e": {"Ti1": 2.19, "Ti2": 2.47, "Ti3": 2.48, "O1": -1.52, "O2": -1.51, "O3": -1.49, "O4": -1.44, "O5": -1.51, "O6": -1.48, "O7": -1.51, "O8": -1.44, "O9": -1.51, "O10": -1.48, "O11": -1.48, "O12": -1.44, "O13": -1.44, "O14": -1.48, "O15": -1.48, "O16": -1.5, "O17": -1.44, "O18": -1.5, "O19": -1.48, "O20": -1.5, "O21": -1.43, "O22": -1.51, "O23": -1.49, "O24": -1.51}, "mean_basin_volumes_Å3": {"Ni": 10.4, "Ti": 7.2, "V": 7.8, "P": 2.8, "O": 15.0}}, "structure": {"cell": {"a": 8.398, "b": 8.412, "c": 8.428, "alpha": 61.17, "beta": 61.32, "gamma": 61.31}, "sites": [["Ni", "1a", 0, 0, 0], ["Ni", "1a", 0.4992, 0.4997, 0.4976], ["Ti", "1a", 0.1419, 0.141, 0.14], ["Ti", "1a", 0.3542, 0.3547, 0.3521], ["Ti", "1a", 0.6451, 0.6446, 0.643], ["V", "1a", 0.858, 0.8611, 0.8586], ["P", "1a", 0.0473, 0.7477, 0.4564], ["P", "1a", 0.2484, 0.5464, 0.9491], ["P", "1a", 0.4579, 0.0466, 0.7463], ["P", "1a", 0.5466, 0.9514, 0.2482], ["P", "1a", 0.7484, 0.4583, 0.0448], ["P", "1a", 0.9506, 0.2487, 0.5443], ["O", "1a", 0.0109, 0.8111, 0.6124], ["O", "1a", 0.053, 0.9043, 0.2591], ["O", "1a", 0.092, 0.7434, 0.9438], ["O", "1a", 0.1125, 0.3218, 0.4905], ["O", "1a", 0.1811, 0.3917, 0.985], ["O", "1a", 0.2457, 0.5867, 0.4348], ["O", "1a", 0.2612, 0.0521, 0.9027], ["O", "1a", 0.3218, 0.491, 0.1109], ["O", "1a", 0.3919, 0.9871, 0.1807], ["O", "1a", 0.4099, 0.5648, 0.7524], ["O", "1a", 0.4391, 0.2443, 0.5852], ["O", "1a", 0.4906, 0.1127, 0.3222], ["O", "1a", 0.5112, 0.8864, 0.6718], ["O", "1a", 0.564, 0.7537, 0.4097], ["O", "1a", 0.5874, 0.438, 0.2423], ["O", "1a", 0.6137, 0.0092, 0.8132], ["O", "1a", 0.6733, 0.5113, 0.885], ["O", "1a", 0.7436, 0.9464, 0.0933], ["O", "1a", 0.7531, 0.4099, 0.5635], ["O", "1a", 0.8122, 0.6156, 0.0086], ["O", "1a", 0.887, 0.6728, 0.5085], ["O", "1a", 0.905, 0.2616, 0.0506], ["O", "1a", 0.9445, 0.0922, 0.7418], ["O", "1a", 0.9863, 0.1824, 0.3898]], "relaxed_in": "r²SCAN+U (U = 2.4 eV on Ni, 1.4 eV on Ti and 1 eV on V)", "starting_structure": "a calculated one from the Materials Project"}, "ground_state": {"method": "r²SCAN+U", "program": "our DFT code", "energy_above_hull_meV_per_atom": 19, "magnetic_order": "ferrimagnetic", "kind_of_order_is_decided_in_this_method": false}, "notes_on_the_results": {"notes": ["The remaining notes are on the crystal's structure and ground state.", "The crystal's structure is within 0.1 Å of space group R3.", "The crystal's relaxation began in space group R3 with 36 atoms in the primitive cell, and didn't keep that symmetry.", "The lowest calculated mixture of competing phases rests on the fitted energy of Ni, with which that metal's compounds are usually off by 0.1 eV for each of its atoms, and seldom by over 0.3. Alloys and other metal-rich compounds of Ni are left out in r²SCAN+U, and one of them might lower the mixture.", "The magnetic order is undecided, since the lowest states are too close to rank with confidence."]}, "run_times": {"this_property": ["Our DFT code, r²SCAN+U single point with Bader charges (36 atoms, 144 k-points, spin-polarised): 5.8 min on 16 vCPUs (AMD EPYC)."]}}